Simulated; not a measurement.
{"formula": "Ta4VRu3", "space_group": "Pmmm", "property": "plasma frequency and Fermi velocity", "method": {"name": "r²SCAN", "program": "The DFT code and BoltzTraP2 26.3.1", "known_error": "In our tests on 28 metals, its plasma frequencies missed the measured ones by 13% in the median and were mostly too high, most of all in the magnets Fe and FeSn, at 1.7 and 2.6 times the measured."}, "notes": ["BoltzTraP2 interpolated the bands from 288 irreducible k-points. The sums over the Fermi surface are at 300 K, without spin–orbit coupling. The plasma frequency is Drude's, unscreened. All electrons are taken to have one mean free path λ, which isn't calculated. Correlations that make electrons heavier are left out."], "values": {"plasma_frequency_eV": 3.7, "rms_fermi_velocity_1e5_m_per_s": 3.96, "resistivity_times_mean_free_path_1e-16_ohm_m2": 16.0, "lowest_plasma_frequency_eV": 2.67, "highest_plasma_frequency_eV": 4.27, "resistivity_times_mean_free_path_along_best_axis_1e-16_ohm_m2": 11.6, "resistivity_times_mean_free_path_along_worst_axis_1e-16_ohm_m2": 30.7}, "structure": {"cell": {"a": 3.147, "b": 4.461, "c": 8.887}, "sites": [["Ta", "1a", 0, 0, 0], ["Ta", "1c", 0, 0, 0.5], ["Ta", "2r", 0, 0.5, 0.2418], ["V", "1f", 0.5, 0.5, 0], ["Ru", "1h", 0.5, 0.5, 0.5], ["Ru", "2s", 0.5, 0, 0.2544]], "relaxed_in": "r²SCAN", "starting_structure": "a calculated one from the Alexandria database"}, "ground_state": {"method": "r²SCAN", "program": "dft", "energy_above_hull_meV_per_atom": 19, "magnetic_order": "none"}, "notes_on_the_results": {"notes": ["The plasma frequency is 4.27 eV along a, 3.96 along b and 2.67 along c, with a root mean square of 3.70. On their own k-mesh, these sums have 0.52 states per eV and atom at the Fermi level.", "The resistivity times λ is 11.6 × 10⁻¹⁶ Ω m² along a, 14.6 along b and 30.7 along c, with a harmonic mean of 16.0.", "The remaining notes are on the crystal's structure and ground state.", "Another structure of this formula, one built by analogy with a form of Ta₄NbRu₃, in space group P4/mmm, lies 14 meV per atom below the crystal."]}, "run_times": {"this_property": ["r²SCAN single point with band energies (8 atoms, 378 k-points, bands at 115 k-points): 14 s on 4 vCPUs (AMD EPYC).", "r²SCAN single point with band energies, 2 runs (8 atoms, 378 k-points): 9 s (bands at 288 k-points) and 10 s (bands at 320 k-points) on 16 vCPUs (AMD EPYC).", "BoltzTraP2, band interpolation and Boltzmann transport, 2 runs (8 atoms, 10 bands): 6 s (115 irreducible k-points) and 6 s (288 irreducible k-points) on 4 vCPUs (AMD EPYC).", "Together these used 6.8 vCPU-minutes."]}}